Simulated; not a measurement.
{"formula": "MgGa2S4", "space_group": "C2/c", "property": "the electronic and static permittivities, Born charges and optical vibrations at Γ", "method": {"name": "the dielectric response, starting from the crystal as relaxed in PBE+D3", "program": "our DFT code", "run_in": "PBE+D3", "as_run": ["Our DFT code calculated the response to a field and the vibrations at Γ by perturbation theory in PBE+D3, for the relaxed crystal. The k-mesh may be coarse for the vibrations. It wasn't refined further, since a small error in their forces would change the static permittivity by under 4%."], "by_quantity": ["birefringence: PBE+D3, of the electrons alone, at long wavelengths; in size", "refractive index: PBE+D3, of the electrons alone, at long wavelengths"], "in_general": "Perturbation theory gives the electronic permittivity and, except in most magnets, the Born charges. Where it can't take the ground state's functional, another stands in. Harmonic vibrations give the ions' part. Against measurements, r²SCAN's electronic permittivity was typically 5% off (HSE06's 2%), at worst 31% high or 66% low, and the top frequency 3%. Across 120 crystals, r²SCAN's static permittivity was typically 4% off below 20, and 21% above. Our DFT code gives the electrons' response and force constants. A repeat uses VASP. Our own scripts take slopes where runs give only forces or Berry phases, impose symmetry and sum rules, find the modes, and apply Gonze and Lee's formulas."}, "caution": "Some of these results are doubtful; see the notes after them.", "values": {"electronic_permittivity": 5.81, "static_permittivity": 10.2, "refractive_index": 2.411, "birefringence": 0.063, "lowest_optical_vibration_at_Γ_in_cm⁻¹": 56, "highest_vibration_at_Γ_without_the_longitudinal_shift_in_cm⁻¹": 441, "highest_vibration_at_Γ_with_the_longitudinal_shift_in_cm⁻¹": 441}, "structure": {"cell": {"a": 12.662, "b": 22.556, "c": 6.391, "beta": 108.73}, "sites": [["Mg", "4e", 0, 0.0433, 0.25], ["Mg", "4e", 0, 0.2167, 0.25], ["Mg", "4e", 0, 0.8702, 0.25], ["Ga", "8f", 0.1836, 0.2994, 0.8526], ["Ga", "8f", 0.2066, 0.3749, 0.3788], ["Ga", "8f", 0.21, 0.4597, 0.8798], ["S", "8f", 0.1074, 0.0441, 0.9805], ["S", "8f", 0.1084, 0.131, 0.4803], ["S", "8f", 0.1144, 0.3007, 0.4847], ["S", "8f", 0.1265, 0.2155, 0.9943], ["S", "8f", 0.1217, 0.3818, -0.0041], ["S", "8f", 0.1295, 0.4592, 0.4949]], "relaxed_in": "PBE+D3", "starting_structure": "a calculated one from the Materials Project"}, "notes_on_the_results": {"notes": ["Our DFT code calculated the response to a field and the vibrations at Γ by perturbation theory in PBE+D3, for the relaxed crystal. The k-mesh may be coarse for the vibrations. It wasn't refined further, since a small error in their forces would change the static permittivity by under 4%.", "Electronic permittivity ε∞, with the ions held: 5.76 along b, and from 5.69 to 5.99 in the plane of a and c, with a mean of 5.81. Well below the gap and above the vibrations, the mean gives a refractive index of 2.411, and the birefringence is 0.063.", "Born charges in e, as means over directions, with their range over an element's sites: Mg +2.22 to +2.56, Ga +2.49 to +2.60, S −1.93 to −1.79.", "Static permittivity, with the ions free and the cell held: 10.2 along b, and from 9.70 to 10.7 in the plane of a and c, with a mean of 10.2. Of the 4.39 that the ions add to the mean, 0.56 comes from the vibration at 297 cm⁻¹ (kinetic energy 54% S, 27% Ga and 20% Mg) and 0.42 from that at 286 cm⁻¹ (72% S, 17% Ga and 11% Mg). The lowest vibration that adds 0.1 or more is at 65 cm⁻¹ (44% S, 44% Ga and 12% Mg), and adds 0.20. The polar vibrations' mean frequency, weighted by what each adds and taken over inverse squares, is 141 cm⁻¹.", "Optical vibrations at Γ, without the longitudinal shift, run from 56 to 441 cm⁻¹, and number 123. The lowest one's kinetic energy is 71% Ga and 29% S, and the highest one's 76% S and 24% Ga. With the field that a long polar wave brings, the polar vibrations reach 435 cm⁻¹ at most, so the highest frequency is still the 441 of one that isn't polar."]}, "run_times": {"this_calculation": ["Our DFT code, PBE+D3 DFPT Γ-point phonons, permittivity and Born charges with their ground state (42 atoms, 20 k-points, 128-point k-mesh for the field's response in a reduced basis): 85 min on 16 vCPUs (Intel Xeon)."]}}